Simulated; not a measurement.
{"formula": "Co3RhPt12", "space_group": "P4/mmm", "property": "magnetocrystalline anisotropy and orbital moments", "method": {"name": "r²SCAN with spin–orbit coupling, in the projected form, by second variation, summed by tetrahedra", "program": "dft", "known_error": "On 20 ferromagnetic metals in our tests, given their measured structures and orders, it had the measured easy direction for 16 and the anisotropy constant within a factor of two for 10, but another order can reverse its sign. r²SCAN has no unique form for spins that can tilt. On 60 random magnets with small cells, in the DFT code but with smearing, older PAW data and coarser k-meshes, the spin–orbit part in its multicollinear form, which we trust less, differed from the projected form's by a median of 21%, and had the other sign for 6. In the projected form, second variation came within 10% of self-consistent runs for 56 of the 58 of those that had both."}, "notes": ["With so heavy an element, second variation can be a third off a self-consistent result.", "The anisotropy is for 0 K, and includes the dipolar energy. We haven't tested the orbital moments against measurements.", "An element's sites are numbered as they come in the structure.", "The remaining notes are on the crystal's structure and ground state.", "r²SCAN puts the magnetic metals Cr, Fe and Co too low in energy beside many of their compounds, so one that has been made can seem unstable, most of all where that element is among its competing phases.", "The magnetic orders were compared without spin–orbit coupling, which is strong on Rh, and can change which is lowest.", "r²SCAN can give a metal moments that are too large, or that the real one lacks, and can choose the wrong order."], "caution": "Some of these results are doubtful; see the notes after them.", "structure": {"cell": {"a": 3.88, "c": 15.536}, "sites": [["Co", "1a", 0, 0, 0], ["Co", "2g", 0, 0, 0.249], ["Rh", "1b", 0, 0, 0.5], ["Pt", "1c", 0.5, 0.5, 0], ["Pt", "1d", 0.5, 0.5, 0.5], ["Pt", "2h", 0.5, 0.5, 0.248], ["Pt", "4i", 0, 0.5, 0.1243], ["Pt", "4i", 0, 0.5, 0.3719]], "relaxed_in": "r²SCAN", "starting_structure": "a calculated one from the Alexandria database"}, "values": {"anisotropy_constant_MJ_per_m3": -0.17, "anisotropy_energy_meV_per_magnetic_atom": -0.084, "easy_plane_at_right_angles_to": "c", "direction_is_clear_of_the_k_point_error": false, "spin_magnetisation_T": 0.56, "orbital_moments_μB": {"spins along c": {"Co1": 0.072, "Co2": 0.077, "Rh": 0.028, "Pt1": 0.052, "Pt2": 0.06, "Pt3": 0.066, "Pt4": 0.07, "Pt5": 0.077}, "spins along [110]": {"Co1": 0.077, "Co2": 0.069, "Rh": 0.032, "Pt1": 0.056, "Pt2": 0.08, "Pt3": 0.076, "Pt4": 0.063, "Pt5": 0.077}}}, "ground_state": {"method": "r²SCAN", "program": "dft", "energy_above_hull_meV_per_atom": 5, "magnetic_order": "ferromagnetic"}, "notes_on_the_results": {"notes": ["Spin–orbit coupling is added to the collinear state by second variation. In r²SCAN the spin moments within atomic spheres are Co1 2.32, Co2 2.30, Rh 0.83, Pt1 0.28, Pt2 0.32, Pt3 0.35, Pt4 0.31, Pt5 0.36 μB. The magnetic atoms are taken to be those of Co1 and Co2.", "The spins come out lying in the plane at right angles to c. Along c they cost 0.084 meV per magnetic atom more, so K = −0.172 MJ/m³, to within about 0.120 from the k-points and how they are summed. K is too near its error, so which direction is easier isn't settled.", "In meV per magnetic atom, the energy along [110] less that along c is made of −0.088 from spin–orbit coupling in second variation with smearing, +0.007 from removing the smearing and −0.003 from the dipolar fields between the atoms (without a sample's shape). Half the change in each element's spin–orbit energy is Co +0.085, Rh −0.064, Pt −0.068. That splits what two elements cause together equally between them, and would add up to the first part if second order were exact. Here the shares add up to −0.048, which is far from it, so they are at best a rough guide to which element causes the anisotropy.", "Orbital moments are means over a site's atoms, projected on orthogonalised (Löwdin) atomic orbitals, in second variation, and positive where parallel to the atom's spin.", "The anisotropy field 2|K|/M would be 0.77 T, but no field, magnetic hardness or energy product is given as a value, since K's sign isn't settled.", "The dipolar part is summed over the spin density of the run without spin–orbit coupling. It leaves out each atom's field on itself, taking an atom to be all the points that lie nearest to it.", "In its projected form, r²SCAN sees the spin density only along the direction that is being tested, so a tilt of the spins away from that direction has no exchange field.", "By the DFT code's own check, second variation's spin–orbit part may be off even in sign, through terms of higher order in the coupling or too coarse a k-mesh.", "The finest k-mesh has 5,400 points. The directions' energies are summed on it by tetrahedra, which have no smearing but converge more slowly with the k-mesh. The density, the spin and orbital moments and the elements' shares have a Gaussian smearing of 0.1 eV. The PAW data and the cutoff, of 627 eV, are the defaults of the DFT code."]}, "run_times": {"this_property": ["r²SCAN single point (16 atoms, 200 k-points, spin-polarised): 28 s on 8 vCPUs (Intel Xeon).", "NumPy and SciPy, dipolar sum over the spin density: 6 s on 8 vCPUs (Intel Xeon).", "r²SCAN single point with force-theorem magnetic anisotropy, continued from the converged state, 2 runs (16 atoms, 200 k-points, spin-polarised): 4.5 min (1,600-point k-mesh for the non-self-consistent bands) and 11 min (5,400-point k-mesh for the non-self-consistent bands) on 8 vCPUs (Intel Xeon).", "Together these used 2.1 vCPU-hours."]}}